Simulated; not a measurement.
{"formula": "Au5Zn2Al3", "space_group": "P-1", "property": "plasma frequency and Fermi velocity", "method": {"name": "r²SCAN", "program": "The DFT code and BoltzTraP2 26.3.1", "known_error": "In our tests on 28 metals, its plasma frequencies missed the measured ones by 13% in the median and were mostly too high, most of all in the magnets Fe and FeSn, at 1.7 and 2.6 times the measured."}, "notes": ["BoltzTraP2 interpolated the bands from 7044 irreducible k-points. The sums over the Fermi surface are at 300 K, without spin–orbit coupling. The plasma frequency is Drude's, unscreened. All electrons are taken to have one mean free path λ, which isn't calculated. Correlations that make electrons heavier are left out."], "structure": {"cell": {"a": 6.491, "b": 7.247, "c": 7.501, "alpha": 76.09, "beta": 87.55, "gamma": 81.53}, "sites": [["Au", "2i", -0.009, 0.2888, 0.0168], ["Au", "2i", 0.0619, 0.2242, 0.6493], ["Au", "2i", 0.2877, 0.5526, 0.5583], ["Au", "2i", 0.3347, 0.1006, 0.2475], ["Au", "2i", 0.3966, 0.7257, 0.167], ["Zn", "2i", 0.105, 0.8727, 0.6359], ["Zn", "2i", 0.4115, 0.6222, 0.8561], ["Al", "2i", 0.1159, 0.4383, 0.2791], ["Al", "2i", 0.2934, 0.035, 0.913], ["Al", "2i", 0.4486, 0.1941, 0.5341]], "relaxed_in": "r²SCAN", "starting_structure": "a calculated one from the Alexandria database"}, "values": {"plasma_frequency_eV": 4.93, "rms_fermi_velocity_1e5_m_per_s": 7.59, "resistivity_times_mean_free_path_1e-16_ohm_m2": 16.4, "lowest_plasma_frequency_eV": 4.59, "highest_plasma_frequency_eV": 5.32, "resistivity_times_mean_free_path_along_best_axis_1e-16_ohm_m2": 14.5, "resistivity_times_mean_free_path_along_worst_axis_1e-16_ohm_m2": 18.5}, "ground_state": {"method": "r²SCAN", "program": "dft", "energy_above_hull_meV_per_atom": 65, "magnetic_order": "none"}, "notes_on_the_results": {"notes": ["The plasma frequency is 5.32 eV at 15° from [101], 4.86 at 15° from [1−10] and 4.59 at 14° from [11−1], with a root mean square of 4.93. On their own k-mesh, these sums have 0.27 states per eV and atom at the Fermi level.", "The resistivity times λ is 14.5 × 10⁻¹⁶ Ω m² at 15° from [111], 16.6 at 21° from [1−10] and 18.5 at 20° from [11−1], with a harmonic mean of 16.4."]}, "run_times": {"this_property": ["r²SCAN single point with band energies, 18 runs (20 atoms, 144 k-points): from 51 s (bands at 320 k-points) to 3.2 min (bands at 841 k-points) on 16 vCPUs (Intel Xeon), summing to 35 min.", "BoltzTraP2, band interpolation and Boltzmann transport, 4 runs (20 atoms, 7 bands): from 5 s (316 irreducible k-points) to 33 s (2,522 irreducible k-points) on 4 vCPUs (AMD EPYC), summing to 53 s.", "BoltzTraP2, band interpolation and Boltzmann transport (20 atoms, 7 bands, 7,044 irreducible k-points): 1.9 min on 32 vCPUs (Intel Xeon).", "Together these used 10 vCPU-hours."]}}